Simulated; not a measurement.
{"formula": "GdPt2", "space_group": "Fd-3m", "property": "plasma frequency and Fermi velocity", "method": {"name": "r²SCAN", "program": "The DFT code and BoltzTraP2 26.3.1", "known_error": "In our tests on 28 metals, its plasma frequencies missed the measured ones by 13% in the median and were mostly too high, most of all in the magnets Fe and FeSn, at 1.7 and 2.6 times the measured."}, "notes": ["BoltzTraP2 interpolated the bands from 165 irreducible k-points. The sums over the Fermi surface are at 300 K, without spin–orbit coupling. The plasma frequency is Drude's, unscreened. All electrons are taken to have one mean free path λ, which isn't calculated. Correlations that make electrons heavier are left out.", "These are the figures of the magnetic order that is given, and can change much with that order.", "The remaining notes are on the crystal's structure and ground state.", "A real form can lie above another if it is made at high pressure or temperature. DFT can also misrank two forms, as r²SCAN puts rutile above anatase, and hcp Co above bcc.", "r²SCAN can choose the wrong magnetic order in a metal."], "caution": "The crystal's structure or ground state is in some doubt; see the notes after the results.", "structure": {"origin_choice": 2, "cell": {"a": 7.676}, "sites": [["Gd", "8a", 0.125, 0.125, 0.125], ["Pt", "16d", 0.5, 0.5, 0.5]], "relaxed_in": "r²SCAN", "starting_structure": "a measured one from the Crystallography Open Database"}, "values": {"plasma_frequency_eV": 3.67, "rms_fermi_velocity_1e5_m_per_s": 4.42, "resistivity_times_mean_free_path_1e-16_ohm_m2": 17.6, "spin_polarisation_of_current_percent": 9}, "ground_state": {"method": "r²SCAN", "program": "dft", "energy_above_hull_meV_per_atom": 17, "magnetic_order": "ferromagnetic", "kind_of_order_is_decided_in_this_method": false}, "notes_on_the_results": {"notes": ["The mean plasma frequency is 2.71 eV for the majority spin and 2.48 eV for the minority spin, which add in squares. In these sums the two spins have 0.29 and 0.20 states per eV and atom, with root-mean-square velocities of 4.24 and 4.66 × 10⁵ m/s. With one relaxation time, the current's spin polarisation is 9%, in favour of the majority spin.", "The remaining notes are on the crystal's structure and ground state.", "The crystal lies 17 meV per atom above another structure of this formula, one from our own calculations in space group Cmcm.", "The magnetic order is undecided, since the lowest states are too close to rank with confidence."]}, "run_times": {"this_property": ["r²SCAN single point with band energies, 2 runs (6 atoms, 1,024 k-points, spin-polarised): 16 s (bands at 35 k-points) and 18 s (bands at 72 k-points) on 4 vCPUs (AMD EPYC).", "r²SCAN single point with band energies, 3 runs (6 atoms, 1,024 k-points, spin-polarised): from 13 s (bands at 165 k-points) to 17 s (bands at 320 k-points) on 16 vCPUs (AMD EPYC), summing to 44 s.", "BoltzTraP2, band interpolation and Boltzmann transport, 3 runs (6 atoms, 10 bands): from 8 s (35 irreducible k-points) to 9 s (72 irreducible k-points) on 4 vCPUs (Intel Xeon), summing to 25 s.", "Together these used 16 vCPU-minutes."]}}